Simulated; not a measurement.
{"formula": "Tb4FeGa6Ge6", "space_group": "Im-3m", "property": "Raman spectrum", "method": {"name": "harmonic modes at Γ, from force constants by displacements in r²SCAN", "program": "Our DFT code, with our own scripts for the modes and their symmetries", "known_error": "In our tests on 8 metals, half of 23 measured Raman lines were met within 2.1%, but three were 13 to 15% off."}, "notes": ["Only a few kinds of bond are examined in naming a mode's motion, so it may also stretch others.", "The lines' areas aren't calculated.", "Scattering by magnons is left out.", "The k-points can move a metal's low modes far: in our tests a denser mesh raised one by half in one metal, and made a large imaginary one real in another.", "Our tests of these vibrations against measurement had no crystal with a partly filled 4f shell in the core.", "The remaining notes are on the crystal's structure and ground state.", "Tb is calculated as trivalent, with its 4f electrons held in the core, so their moment and levels are left out. Its PAW file is pslibrary's, regenerated with an added f projector that was set by agreement with VASP.", "r²SCAN puts the magnetic metals Cr, Fe and Co too low in energy beside many of their compounds, so one that has been made can seem unstable, most of all where that element is among its competing phases.", "r²SCAN can give a metal moments that are too large, or that the real one lacks, and can choose the wrong order."], "caution": "Some of these results are doubtful; see the notes after them.", "structure": {"cell": {"a": 8.592}, "sites": [["Tb", "8c", 0.25, 0.25, 0.25], ["Fe", "2a", 0, 0, 0], ["Ga", "12d", 0.25, 0, 0.5], ["Ge", "12e", 0.2916, 0, 0]], "relaxed_in": "r²SCAN", "starting_structure": "a calculated one from the Materials Project"}, "values": {"lines_allowed_by_symmetry": 5, "strongest_line_cm-1": null, "strongest_line_percent_of_area": null, "strongest_line_efficiency_1e-9_per_cm_per_sr": null, "total_efficiency_1e-9_per_cm_per_sr": null, "lines": [{"frequency_cm-1": 94, "symmetry": "Eg", "kinetic_energy_and_motion": "Ga 64%, Ge 36%"}, {"frequency_cm-1": 129, "symmetry": "T2g", "kinetic_energy_and_motion": "Ga 51%, Ge 49%; stretches Tb–Ge"}, {"frequency_cm-1": 165, "symmetry": "A1g", "kinetic_energy_and_motion": "Ge 100%; stretches Fe–Ge symmetrically"}, {"frequency_cm-1": 170, "symmetry": "Eg", "kinetic_energy_and_motion": "Ge 64%, Ga 36%; stretches Fe–Ge antisymmetrically"}, {"frequency_cm-1": 174, "symmetry": "T2g", "kinetic_energy_and_motion": "Ge 51%, Ga 49%; stretches Tb–Ge"}], "optical_modes_by_where_symmetry_allows_them": {"Raman": "A1g + 2Eg + 2T2g", "infrared": "6T1u", "neither Raman nor infrared": "A2g + A2u + Eu + 2T1g + 3T2u"}}, "ground_state": {"method": "r²SCAN", "program": "our DFT code", "energy_above_hull_meV_per_atom": 73, "magnetic_order_without_4f_moments": "antiferromagnetic"}, "notes_on_the_results": {"notes": ["In r²SCAN the crystal has no gap, so any laser would be in resonance.", "A separate calculation of its harmonic spectrum, by frozen waves, found no imaginary mode at its own wavevectors."]}, "run_times": {"this_property": ["Our DFT code, r²SCAN finite-difference Γ-point phonons with their ground state (34 atoms, 128 k-points, spin-polarised): 26 min on 16 vCPUs (AMD EPYC)."]}}